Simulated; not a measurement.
{"formula": "La2Cu7Ga3", "space_group": "P2/m", "property": "relaxed structure and formation energy", "method": {"name": "r²SCAN", "program": "dft", "known_error": "On alloys and other crystals with few anions or none in our tests, it missed measured formation enthalpies by 0.05 eV per atom and volumes by 1.5% on average. Its competing phases and elements may have used any of our builds. Put on one zero, their energies agreed within 0.13 meV per atom in nine of ten, but about one magnetic run in fifty ended in another state."}, "notes": ["A learned potential took the relaxation's first steps, and DFT finished it. No distortion of lower symmetry was looked for, except any that an order of spins or orbitals brings, so the crystal may be unstable against one.", "The hull is built from a list of measured and predicted phases of these elements, in the same method. Most of those were relaxed by a learned potential and then loosely by DFT, which in a few left the potential's cell as it was.", "In our tests the cohesive energies of 22 transition metals missed by 0.4 eV per atom on average, and a compound carries its elements' errors in proportion.", "The states at the Fermi level are averaged over about 0.1 eV.", "A label such as Cu1 counts that element's sites, in the structure's order.", "The formation energy is relative to double hcp La, fcc Cu and α-Ga.", "Our list of phases has no other structure of this formula, so none was compared."], "values": {"formation_energy_eV_per_atom": -0.337, "energy_above_hull_meV_per_atom": 15, "cohesive_energy_eV_per_atom": 3.97, "band_gap_eV": 0.0, "states_at_fermi_level_per_eV_per_atom": 0.43, "unenhanced_sommerfeld_coefficient_mJ_per_K2_per_mol_of_atoms": 1.01, "density_g_per_cm3": 7.88, "volume_Å3_per_atom": 16.36, "magnetic_order": "none", "dimensions_of_bonding": 3, "is_polar": false, "nearest_neighbours_Å": {"Cu–Ga": 2.53, "Cu–Cu": 2.54, "La–Cu": 2.98}, "neighbours": {"La": "12 Cu at 2.98 to 3.36 Å and 6 Ga (2 at 3.30, 2 at 3.32 and 2 at 3.38 Å)", "Cu1 and Cu2": "2 Ga at 2.53 to 2.57 Å, 6 Cu at 2.56 to 2.61 Å and 4 La at 3.33 to 3.34 Å [icosahedron]", "Cu3": "4 Cu at 2.54 Å, 4 Ga at 2.61 Å and 4 La at 3.36 Å [icosahedron]", "Cu4": "5 Cu (2 at 2.54 and 3 at 2.90 to 3.11 Å), 4 Ga (2 at 2.60 and 2 at 2.61 Å) and 3 La (1 at 3.00, 1 at 3.01 and 1 at 3.03 Å)", "Cu5": "2 Ga at 2.55 Å, 7 Cu (4 at 2.56 to 2.57 and 3 at 2.96 to 3.05 Å) and 3 La (1 at 2.98 and 2 at 3.02 Å)", "Ga1": "6 Cu (4 at 2.60 and 2 at 2.61 Å), 2 Ga at 2.71 Å and 4 La at 3.32 Å [icosahedron]", "Ga2": "7 Cu at 2.53 to 2.61 Å, 1 Ga at 2.71 Å and 4 La (2 at 3.30 and 2 at 3.38 Å) [icosahedron]"}, "lowest_mixture_of_other_formulas": [{"formula": "LaCu13", "space_group": "Fm-3c", "share_of_atoms": 0.583, "formation_energy_eV_per_atom": -0.077, "structure_is_from": "the Materials Project"}, {"formula": "LaGa2", "space_group": "P6/mmm", "share_of_atoms": 0.375, "formation_energy_eV_per_atom": -0.819, "structure_is_from": "the Materials Project"}, {"formula": "Cu", "share_of_atoms": 0.042}], "energy_above_that_mixture_meV_per_atom": 15}, "structure": {"cell": {"a": 5.215, "b": 4.17, "c": 9.029, "beta": 90.72}, "sites": [["La", "2m", 0.2532, 0, 0.2495], ["Cu", "1b", 0, 0.5, 0], ["Cu", "1e", 0.5, 0.5, 0], ["Cu", "1f", 0, 0.5, 0.5], ["Cu", "2m", 0.2404, 0, 0.5825], ["Cu", "2m", 0.2507, 0, 0.9199], ["Ga", "1h", 0.5, 0.5, 0.5], ["Ga", "2n", 0.2371, 0.5, 0.7568]], "relaxed_in": "r²SCAN", "before_relaxation": {"source": "a calculated one, made by putting other elements into a structure from the Materials Project or the Crystallography Open Database and relaxing it with the learned potential PET-OMat", "space_group": "P2/m", "cell": {"a": 5.264, "b": 4.192, "c": 9.085, "beta": 90.84}, "sites": [["La", "2m", 0.2559, 0, 0.251], ["Cu", "1b", 0, 0.5, 0], ["Cu", "1e", 0.5, 0.5, 0], ["Cu", "1f", 0, 0.5, 0.5], ["Cu", "2m", 0.2395, 0, 0.5827], ["Cu", "2m", 0.2501, 0, 0.9202], ["Ga", "1h", 0.5, 0.5, 0.5], ["Ga", "2n", 0.2371, 0.5, 0.7575]]}}, "notes_on_the_results": {"notes": ["The relaxed crystal is itself among the listed phases, one built by analogy with a form of La₂Cu₇Al₃.", "No lower state came from starting with parallel spins."]}, "run_times": {"relaxation_and_ground_state": ["The learned potential PET-MAD, first guess at the structure, which DFT may not use (12 atoms): 14 s on 4 vCPUs (AMD EPYC).", "r²SCAN single point, 2 runs (12 atoms): 17 s (48 k-points, spin-polarised) and 17 s (160 k-points, light settings) on 4 vCPUs (AMD EPYC).", "r²SCAN single point, 3 runs (12 atoms): from 9 s (160 k-points, spin-polarised, light settings) to 15 s (448 k-points) on 16 vCPUs (AMD EPYC), summing to 35 s.", "r²SCAN relaxation, 2 runs (12 atoms): 16 s (192 k-points, 5 steps) and 25 s (448 k-points, 4 steps) on 16 vCPUs (AMD EPYC).", "r²SCAN single point with band energies (12 atoms, 252 k-points, bands at 312 k-points): 17 s on 16 vCPUs (AMD EPYC).", "Together these used 28 vCPU-minutes."]}}